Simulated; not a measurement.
{"formula": "Ag2HgSnSe2S2", "space_group": "C2", "property": "Raman spectrum", "method": {"name": "harmonic modes at Γ, from force constants by displacements in r²SCAN+rVV10, and Born charges and Raman tensors by perturbation theory in r²SCAN, with Placzek's formula for a powder's areas at 532 nm and 300 K, off resonance", "program": "The DFT code, with our own scripts for the modes, their symmetries and their areas", "known_error": "In our tests on 40 insulators, half of 110 measured Raman lines were met within 1.4%, and nine in ten within 7%."}, "notes": ["Strongest means of largest area. Widths aren't calculated, and a narrow line may stand taller.", "Only a few kinds of bond are examined in naming a mode's motion, so it may also stretch others.", "The values leave out spin–orbit coupling.", "The remaining notes are on the crystal's structure and ground state.", "r²SCAN+rVV10 puts Cu's and Ag's filled d levels too high, so such a compound's gap is typically 0.6 to 1.1 eV too narrow, and can close."], "caution": "Some of these results are doubtful; see the notes after them.", "values": {"lines_allowed_by_symmetry": 21, "strongest_line_cm-1": null, "strongest_line_percent_of_area": null, "strongest_line_efficiency_1e-9_per_cm_per_sr": null, "total_efficiency_1e-9_per_cm_per_sr": null, "lines": [{"frequency_cm-1": 18, "symmetry": "B", "area_percent_of_strongest": null, "kinetic_energy_and_motion": "Hg 41%, Ag 40%"}, {"frequency_cm-1": 20, "symmetry": "A", "area_percent_of_strongest": null, "kinetic_energy_and_motion": "Ag 49%, Hg 35%"}, {"frequency_cm-1": 35, "symmetry": "A", "area_percent_of_strongest": null, "kinetic_energy_and_motion": "Ag 73%"}, {"frequency_cm-1": 39, "symmetry": "B", "area_percent_of_strongest": null, "kinetic_energy_and_motion": "Hg 56%, Sn 24%"}, {"frequency_cm-1": 53, "symmetry": "B", "area_percent_of_strongest": null, "kinetic_energy_and_motion": "Ag 69%, Sn 19%"}, {"frequency_cm-1": 55, "symmetry": "A", "area_percent_of_strongest": null, "kinetic_energy_and_motion": "Ag 68%, Sn 18%"}, {"frequency_cm-1": 96, "symmetry": "B", "area_percent_of_strongest": null, "kinetic_energy_and_motion": "Ag 46%, Sn 23%"}, {"frequency_cm-1": 98, "symmetry": "A", "area_percent_of_strongest": null, "kinetic_energy_and_motion": "Ag 39%, Hg 23%, Se 18%"}, {"frequency_cm-1": 116, "symmetry": "B", "area_percent_of_strongest": null, "kinetic_energy_and_motion": "Ag 48%, Sn 21%"}, {"frequency_cm-1": 145, "symmetry": "A", "area_percent_of_strongest": null, "kinetic_energy_and_motion": "Se 67%, Ag 19%"}, {"frequency_cm-1": 149, "symmetry": "B", "area_percent_of_strongest": null, "kinetic_energy_and_motion": "Se 75%, Ag 20%"}, {"frequency_cm-1": 162, "symmetry": "A", "area_percent_of_strongest": null, "kinetic_energy_and_motion": "Se 89%"}, {"frequency_cm-1": 165, "symmetry": "B", "area_percent_of_strongest": null, "kinetic_energy_and_motion": "Se 67%, Hg 18%"}, {"frequency_cm-1": 206, "symmetry": "A", "area_percent_of_strongest": null, "kinetic_energy_and_motion": "Se 73%, Sn 23%"}, {"frequency_cm-1": 213, "symmetry": "B", "area_percent_of_strongest": null, "kinetic_energy_and_motion": "S 71%; stretches Ag–S"}, {"frequency_cm-1": 224, "symmetry": "B", "area_percent_of_strongest": null, "kinetic_energy_and_motion": "Se 46%, Sn 33%, S 19%"}, {"frequency_cm-1": 238, "symmetry": "B", "area_percent_of_strongest": null, "kinetic_energy_and_motion": "S 89%; stretches Ag–S"}, {"frequency_cm-1": 245, "symmetry": "A", "area_percent_of_strongest": null, "kinetic_energy_and_motion": "S 86%; stretches Ag–S"}, {"frequency_cm-1": 249, "symmetry": "A", "area_percent_of_strongest": null, "kinetic_energy_and_motion": "S 88%; stretches Ag–S"}, {"frequency_cm-1": 319, "symmetry": "A", "area_percent_of_strongest": null, "kinetic_energy_and_motion": "S 90%; stretches Sn–S"}, {"frequency_cm-1": 334, "symmetry": "B", "area_percent_of_strongest": null, "kinetic_energy_and_motion": "S 78%, Sn 21%; stretches Sn–S"}], "optical_modes_by_where_symmetry_allows_them": {"Raman and infrared": "10A + 11B"}, "mean_electronic_permittivity": null}, "structure": {"cell": {"a": 13.379, "b": 5.81, "c": 5.873, "beta": 115.6}, "sites": [["Ag", "4c", 0.2463, 0, 0.2898], ["Hg", "2a", 0, 0.5577, 0], ["Sn", "2b", 0, 0.0416, 0.5], ["Se", "4c", 0.1335, 0.7855, 0.8565], ["S", "4c", 0.1155, 0.2673, 0.3618]], "relaxed_in": "r²SCAN+rVV10", "starting_structure": "a calculated one from the Open Quantum Materials Database"}, "ground_state": {"method": "r²SCAN+rVV10", "program": "dft", "energy_above_hull_meV_per_atom": 29, "magnetic_order": "none"}, "notes_on_the_results": {"notes": ["In r²SCAN+rVV10 the crystal has almost no gap, so any laser would be in resonance.", "In r²SCAN+rVV10 the least direct gap is only 0.20 eV, under our limit of 0.3 eV, below which the response to a field may not be converged.", "In r²SCAN+rVV10 the least direct gap is only 0.20 eV, under our limit of 0.7 eV, below which a response of third order depends strongly on the gap, and may not be converged. So the lines' areas, the permittivity and any longitudinal frequency are unsettled, and nothing that rests on them counts as a value.", "Its lines under 50 cm⁻¹ aren't counted among the strongest, in the shares or in the efficiencies. They lie close to the laser's own line, and their areas go nearly as the inverse square of an unsure frequency. As calculated, and in percent of the strongest line above 50 cm⁻¹, those areas are 221 at 18, 417 at 20, 33 at 35 and 14 at 39 cm⁻¹.", "By the unsettled areas, the line of largest area above 50 cm⁻¹, at 206 cm⁻¹ and of symmetry A, has an efficiency of 63105 × 10⁻⁹ per cm and steradian, and 30% of the area of all the transverse lines above 50 cm⁻¹. Together, they have 207152 × 10⁻⁹ per cm and steradian.", "In the vibration at 206 cm⁻¹, with the largest move of an atom taken as 0.1 Å, the first-order changes of length include +0.14 Å for Sn–Se (2.56 Å long) and −0.06 to −0.04 Å for Ag–Se (2.64 to 2.70 Å long, and changing most at 2.64).", "With a least direct gap of only 0.20 eV in r²SCAN+rVV10, the Raman strengths are rough, and in our test a gap of 1.2 eV gave ZnO the wrong strongest line. They grow fast as a gap narrows, so any error in the gap shows in them, and a laser of 2.33 eV that is near the real gap, or above it, gives other strengths, by resonance.", "The lowest frequency is too near zero to tell whether the crystal would distort, since for such a vibration a real one under 20 cm⁻¹ can't be told from an imaginary one.", "Polar modes are given at their transverse frequencies, with only the Raman area that is scattered within about 15 cm⁻¹ of those. Their longitudinal and oblique waves scatter at other frequencies, up to 348 cm⁻¹, and are left out of the lines, the total and the shares.", "In its harmonic spectrum, by frozen waves, a mode at Γ or on the zone's boundary is too soft, beside the calculation's noise, to be sure of its frequency or that it's real."]}, "run_times": {"this_property": ["r²SCAN+rVV10 finite-difference Γ-point phonons with their ground state, 2 runs (8 atoms): 2.0 min (200 k-points) and 9.5 min (720 k-points) on 16 vCPUs (AMD EPYC).", "r²SCAN DFPT permittivity and Born charges with their ground state (8 atoms, 200 k-points, 600-point k-mesh for the density and further k-points of its own for the field's response): 1.8 min on 16 vCPUs (AMD EPYC).", "r²SCAN DFPT Raman tensors and χ⁽²⁾ with their ground state (8 atoms, 4×4×4 k-mesh, 8×8×8 k-mesh for the density and further k-points of its own for the field's response): 36 min on 16 vCPUs (AMD EPYC).", "Together these used 13 vCPU-hours."]}}